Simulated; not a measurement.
{"formula": "NaCrS2", "space_group": "R-3m", "property": "infrared spectrum", "method": {"name": "r²SCAN, from the harmonic vibrations at Γ and the Born charges, with those charges from Berry phases, and with the electronic permittivity in HSE06", "program": "dft", "known_error": "In our tests of r²SCAN on 200 measured infrared and Raman lines of 41 crystals, half of the frequencies were within 1.6% and nine in ten within 7%, soft ones worst, but no intensity was compared with a measurement; none of those tests was on a magnet."}, "notes": ["By symmetry, the optical modes are A1g + Eg, seen in Raman spectra alone; and 2A2u + 2Eu, seen in infrared spectra alone.", "Only a few kinds of bond are examined in naming a mode's motion, so it may also stretch others.", "The lines are at their harmonic, transverse frequencies. Stability away from Γ wasn't calculated. Intensities are areas, averaged over directions and for a mole of the formula as it's written. A relative one has the largest as 100, and is null where symmetry forbids the line. Brackets give the direction of the field that is absorbed. Only the main shares of the kinetic energy are given.", "The remaining notes are on the crystal's structure and ground state.", "r²SCAN can choose the wrong magnetic order, or give one to a crystal that really has none."], "caution": "Some of these results are doubtful; see the notes after them.", "structure": {"cell": {"a": 3.578, "c": 19.336}, "sites": [["Na", "3a", 0, 0, 0], ["Cr", "3b", 0, 0, 0.5], ["S", "6c", 0, 0, 0.2336]], "relaxed_in": "r²SCAN", "starting_structure": "a measured one from the Crystallography Open Database"}, "values": {"infrared_active_lines": 4, "strongest_line_cm-1": 296, "its_intensity_km_per_mol": 957, "total_intensity_km_per_mol": 1249, "highest_polar_longitudinal_frequency_cm-1": 369, "lines": [{"frequency_cm-1": 147, "symmetry": "Eu (⊥ c)", "relative_intensity": 5, "raman_active": false, "kinetic_energy": "Na 82%"}, {"frequency_cm-1": 209, "symmetry": "A2u (∥ c)", "relative_intensity": 17, "raman_active": false, "kinetic_energy": "Na 83%"}, {"frequency_cm-1": 250, "symmetry": "Eg", "relative_intensity": null, "raman_active": true, "kinetic_energy": "S 100%"}, {"frequency_cm-1": 296, "symmetry": "Eu (⊥ c)", "relative_intensity": 100, "raman_active": false, "kinetic_energy": "Cr 50%, S 49%", "motion": "stretches Cr–S"}, {"frequency_cm-1": 315, "symmetry": "A1g", "relative_intensity": null, "raman_active": true, "kinetic_energy": "S 100%"}, {"frequency_cm-1": 342, "symmetry": "A2u (∥ c)", "relative_intensity": 8, "raman_active": false, "kinetic_energy": "Cr 56%, S 44%", "motion": "stretches Cr–S"}]}, "ground_state": {"method": "r²SCAN", "program": "dft", "energy_above_hull_meV_per_atom": 0, "magnetic_order": "ferromagnetic", "kind_of_order_is_decided_in_this_method": false}, "notes_on_the_results": {"notes": ["Those differ slightly, which adds to the error of any difference between the runs, and can by itself fail a check.", "The field's first k-mesh was too coarse, so HSE06's response is from a finer one. In our tests HSE06's electronic permittivity was 5% below the measured one in MnO, and 7 to 25% below PBEsol+U's in four oxides.", "The Born charges, as means over directions and each element's atoms, are 1.29 for Na, 2.36 for Cr and −1.82 for S. A line's dipole needn't follow from the mean Born charges, since their principal values run from 1.05 to 1.78 for Na, from 0.75 to 3.17 for Cr and from −2.11 to −1.26 for S.", "The remaining notes are on the crystal's structure and ground state.", "The magnetic order is undecided, since the lowest states are too close to rank with confidence.", "The gap depends on the order: in r²SCAN and on the same k-points, another state, with opposed spins and no net moment, has a gap that is 0.19 eV wider.", "Without a U, the gap in r²SCAN of a compound with moments on an open d shell can be several times too narrow."]}, "run_times": {"this_property": ["r²SCAN finite-difference Γ-point phonons with their ground state (4 atoms, 242 k-points, spin-polarised): 15 s on 16 vCPUs (AMD EPYC).", "r²SCAN single point with Berry-phase polarisation, 5 runs (4 atoms, 8×8×8 k-mesh, spin-polarised): 8 to 19 s each on 4 vCPUs (AMD EPYC), summing to 82 s.", "HSE06 single point (4 atoms, 64 k-points, spin-polarised): 6 s on 16 vCPUs (AMD EPYC).", "HSE06 DFPT permittivity and Born charges with their ground state (4 atoms, 64 k-points, spin-polarised): 3.2 min on 16 vCPUs (AMD EPYC).", "PBEsol+U single point, 2 runs (4 atoms, spin-polarised): 5 s (196 k-points) and 6 s (578 k-points) on 4 vCPUs (AMD EPYC).", "PBEsol+U single point with band energies, 4 runs (4 atoms, 578 k-points, spin-polarised): from 3 s to 10 s (both of those: bands at 11 k-points) on 4 vCPUs (AMD EPYC), summing to 31 s.", "PBEsol+U DFPT permittivity and Born charges with their ground state (4 atoms, 64 k-points, spin-polarised): 17 s on 4 vCPUs (AMD EPYC).", "PBEsol+U DFPT permittivity and Born charges with their ground state (4 atoms, 242 k-points, further k-points of its own for the field's response, spin-polarised): 12 s on 4 vCPUs (AMD EPYC).", "HSE06 DFPT permittivity and Born charges with their ground state (4 atoms, 256 k-points, further k-points of its own for the field's response, spin-polarised): 1.9 min on 32 vCPUs (AMD EPYC).", "Together these used 2.1 vCPU-hours."]}}